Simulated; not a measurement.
{"formula": "ZrPt2", "space_group": "Pnma", "property": "optical response and colour of a metal", "method": {"name": "r²SCAN", "program": "dft", "known_error": "In our tests on 21 metals, its reflectance near 633 nm missed the measured one by 4 percentage points in the median, but by 19 to 28 in copper, TiN and AuAl₂, and in an earlier test by 38 in VN."}, "notes": ["The spectrum is that of independent particles, without local fields or spin–orbit coupling. The free electrons' damping isn't calculated, but taken as 0.1 eV. The transitions between bands are smeared by 0.1 eV, and their lifetimes, which would smooth peaks and dips, are left out.", "A reflectance is a flat surface's at normal incidence, and the colour is that of its mirror reflection in daylight. They and ε are means over polarisations. The film is free-standing and has that mean ε, and the sunlight is AM1.5G. The sphere is far smaller than the wavelength, and a value for a range is a mean over photon energy. The dip is the lowest clear local minimum from 390 to 750 nm, and its place is only rough.", "The lowest plasmon is taken as the first energy at which ε₁ rises through zero with an ε₂ under 2, or under 5 if that zero is sharp. The strongest peak of energy loss can lie far higher. Over 8 eV ε₁ often grazes zero, so the plasmon can be many eV wide, and another zero could have counted. Its energy hasn't been tested against measurement."], "structure": {"cell": {"a": 5.725, "b": 4.141, "c": 8.674}, "sites": [["Zr", "4c", 0.1587, 0.25, 0.1058], ["Pt", "4c", 0.121, 0.25, 0.7656], ["Pt", "4c", 0.148, 0.25, 0.4281]], "relaxed_in": "r²SCAN", "starting_structure": "a calculated one from the Alexandria database"}, "values": {"unscreened_plasma_energy_of_free_electrons_eV": 2.25, "least_unscreened_plasma_energy_over_polarisations_eV": 2.18, "polarisation_of_plasmon_and_onset": "none, as they are those of the mean ε", "lowest_plasmon_eV": 13.04, "interband_onset_eV": null, "reflectance_percent": {"450 nm": 47, "550 nm": 50, "633 nm": 54, "650 nm": 55}, "permittivity_at_633_nm": {"ε1": 5.0, "ε2": 25}, "dip_in_reflectance": {"wavelength_nm": 480, "reflectance_percent": 46}, "interband_ε2": {"0.5 eV": 43, "0.75 eV": 33, "1 eV": 38, "1.25 eV": 37, "1.5 eV": 32, "2 eV": 24, "3 eV": 19, "5 eV": 16}, "colour_CIELAB": {"L*": 76, "a*": 3, "b*": 4, "C*": 5}, "sunlight_absorbed_by_an_opaque_piece_percent": 45, "daylight_through_a_10_nm_film_percent": 22, "width_of_hyperbolic_range_eV": 0.0, "absorption_of_a_small_sphere_in_water_um2_per_um3": {"400 to 700 nm": 11, "700 to 1350 nm": 3.5}, "mean_interband_ε2_from_800_to_2500_nm": 36}, "ground_state": {"method": "r²SCAN", "program": "dft", "energy_above_hull_meV_per_atom": 60, "magnetic_order": "none"}, "notes_on_the_results": {"notes": ["The free electrons' plasma energy is 2.25 eV (2.2 along a, 2.3 along b and 2.2 along c). The mean ε₁ first rises through zero at 0.27 eV, but with an ε₂ of 73 that is too damped to count as a plasmon. The lowest zero that is sharp, or has little loss, is the plasmon at 13.04 eV.", "Up to 8 eV, the mean ε₂ of the transitions between bands has a local peak of 39 at 1.1 eV. It is already over 1 at 0.3 eV, the lowest energy that is looked at, so no onset is given. A clear window, in which it stays under 1 just above the plasmon, is looked for only where the plasmon lies under 5 eV.", "At 633 nm, depending on the polarisation, it reflects 55% along a, 55% along b and 53% along c, a contrast of 2 points.", "The absorption of a small sphere of it in water has no strong, clear peak between 0.5 and 5 eV, but rises to 33 μm² per μm³ by 5 eV. The sphere's plasmon needs ε₁ near −3.5 and a small ε₂.", "From 4.05 eV to 4.97 eV, ε₁ is negative for one polarisation and positive for another, and that is the widest of several such stretches. But to count as hyperbolic it has to be larger in size than ε₂ in both, and no such range is 0.05 eV wide. Within that stretch it comes nearest at 4.52 eV, where ε is −0.54 + 14i along a, −4.2 + 17i along b and 3.4 + 17i along c."]}, "run_times": {"this_property": ["r²SCAN single point with independent-particle optics (12 atoms, 288 k-points, 144-point k-mesh for the optics, 219 bands, k·p interpolation between the k-points): 3.1 min on 4 vCPUs (Intel Xeon)."]}}